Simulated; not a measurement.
{"property": "adsorption energy", "adsorbate": "Mo(CO)6", "adsorbate_name": "hexacarbonylmolybdenum", "adsorbate_formula": "C6MoO6", "surface": "bare Ta(110)", "series": ["Adsorption of compounds of Mo on bare Ta(110), changing the ligands", "Adsorption of Mo(CO)6 on the close-packed faces of bare metals, changing the metal"], "definition": "The energy of the slab with one adsorbate, less those of the relaxed clean slab and the free adsorbate, so that a negative one means binding. It has no zero-point, thermal or spin–orbit term.", "method": "Plane-wave PAW DFT, with a dipole correction and Gaussian smearing of 0.2 eV, extrapolated to none. r²SCAN+rVV10 relaxed the slabs at a cutoff of 570 eV with a shifted 3×3 mesh. rev-vdW-DF2 and vdW-DF2 each relaxed the lowest structure and its references again, with no search of its own (so a looser form may be lower in it) and with the slab scaled to its own lattice, at 510 eV (570 for vdW-DF2). The free adsorbate is in a box, at Γ with 0.01 eV of smearing, relaxed from a conformer that the learned potential OrbMol chose. The DFT code's cutoffs are the middle of a smooth edge, and its single points have its search for lower electronic states. The slab's runs have no spin, and that with the adsorbate was tested for a magnetic state.", "slab": "The slab was cut from the bulk crystal, with 4 atomic layers. The lowest 2 are held at the bulk's places. Its cell has 64 Ta, and one adsorbate on one side, which is 0.81 per nm².", "search": "The learned potential PET-MAD with D3 and another learned potential proposed poses from 240 starts and 64 further moves. DFT took a few steps in 7 trials, and went on to relax 1. The search was for the whole molecule, and didn't look for its reactions, whose products may lie much lower. Starts were put in contact, so a barrier may lie between the gas and a structure here.", "known_errors": "Against 16 measured energies of NH₃ and small organic molecules on Cu, Ag, Au and Pt, r²SCAN+rVV10 failed our check. It missed them by 0.22 eV on average (31% of their mean), always binding too strongly, and changes between like cases by 0.22 eV (42%). The other methods' errors in the energies were 11% in rev-vdW-DF2, 34% in vdW-DF2 and 55% in RPBE (4 cases). None of those adsorbates had Mo. Against the RPA on its own structures, on Cu, Ru, Mo and TiN, r²SCAN+rVV10 bound molecules more strongly by 0.42 eV on average (44%, in 38 cases), and atoms and radicals by 0.45 eV (12%, in 17). rev-vdW-DF2 did so by 21% and 13%. In 70 random cases, two searches that were at least as thorough as this one differed by over 0.05 eV in five (by up to 1.2 eV, or about 50%), and in a sixth only one of them found a minimum with the molecule whole. So a lower structure is missed in a few per cent or more. In 25 cases, 1.3 to 2 times the area moved the energy by 0.02 eV on average (1%), and 0.19 at most. On ten metallic faces two more held layers moved CO's and O's energies by 0.06 eV on average (2%), and by 0.13 at most.", "adsorption_energy_eV": {"r²SCAN+rVV10": -10.38, "rev-vdW-DF2": -8.72, "vdW-DF2": -5.17}, "agreement": "The 3 functionals agree on the sign. They span 5.21 eV, or 50% of r²SCAN+rVV10's value.", "log10_of_the_desorption_rate_per_s": {"about": "Only an estimate, which takes the binding energy for the barrier. Its prefactor of 1e16 per second is assumed, and could be off by two or three powers of ten. Each 0.1 eV of error in the energy is about another, and r²SCAN+rVV10 mostly binds too strongly, so the true rate is probably higher, and may lie outside the range. A reaction may come first.", "150 °C": {"r²SCAN+rVV10": -108, "range_over_the_functionals": [-108, -46]}, "300 °C": {"r²SCAN+rVV10": -75, "range_over_the_functionals": [-75, -29]}}, "in_r²SCAN+rVV10": {"geometry": {"about": "A bond here is a distance within 0.4 Å of the sum of two covalent radii, or 0.3 Å with H.", "binding": "Its Mo is bonded to 2 Ta of the surface; 4 of its C are each bonded to 3 Ta of the surface; 4 of its O are each bonded to 3 Ta of the surface.", "bonds_to_the_surface": {"adsorbate Mo (which had bonds to 6 C) to surface Ta": {"ang": [2.76, 2.76], "bond_index_ICOBI": [0.36, 0.36]}, "adsorbate C (which had bonds to 1 Mo and 1 O) to surface Ta": {"ang": [2.1, 2.1, 2.1, 2.1, 2.2, 2.2, 2.2, 2.2, 2.31, 2.31, 2.31, 2.31], "bond_index_ICOBI": [0.71, 0.71, 0.71, 0.71, 0.47, 0.47, 0.47, 0.47, 0.37, 0.37, 0.37, 0.37]}, "adsorbate O (which had bonds to 1 C) to surface Ta": {"ang": [2.23, 2.23, 2.23, 2.23, 2.24, 2.24, 2.24, 2.24, 2.28, 2.28, 2.28, 2.28], "bond_index_ICOBI": [0.33, 0.33, 0.33, 0.33, 0.3, 0.3, 0.3, 0.3, 0.25, 0.25, 0.25, 0.25]}}, "height_of_its_lowest_C_over_the_outermost_Ta_ang": 1.36, "its_most_changed_bonds_free_and_adsorbed_ang": {"Mo–C": [[2.054, 2.333], [2.054, 2.333], [2.054, 2.332], [2.054, 2.332]], "C–O": [[1.141, 1.393], [1.141, 1.393], [1.141, 1.393], [1.141, 1.393]]}, "largest_move_in_the_slab_but_for_H_ang": {"Ta": 0.14}, "shortest_distance_to_its_periodic_images_ang": 4.75}, "parts_of_the_energy_eV": {"straining_the_slab": 0.34, "straining_the_adsorbate": 13.54, "between_its_periodic_images_without_the_slab": -0.01, "joining_the_two_in_those_shapes": -24.25}, "rVV10's_term_within_the_whole_eV": -1.16, "bader_charges_e": {"net_on_the_adsorbate's_atoms": -6.13, "at_its_closest_bonds_before_and_after": {"adsorbate Mo (which had bonds to 6 C)": [1.45, 1.28], "adsorbate C (which had bonds to 1 Mo and 1 O)": [0.93, -0.52], "adsorbate O (which had bonds to 1 C)": [-1.18, -1.2], "surface Ta": [-0.13, 0.81]}}, "dipole_of_the_free_adsorbate_debye": 0.0, "work_function_clean_and_covered_eV": [4.98, 5.1], "d_band_centre_of_the_clean_site_from_the_fermi_level_eV": {"Ta": 1.24}, "structure": {"about": "In Å, from the slab's nearest atom, with z along the outward normal.", "cell_ang": [[11.41, 0.0, 0.0], [-3.803, 10.757, 0.0], [0.0, 0.0, 28.0]], "adsorbate": ["Mo 1.03 1.45 2.12", "C 3.21 1.79 1.36", "O 4.39 1.06 1.42", "C 0.62 3.62 1.36", "O -0.47 4.49 1.42", "C 2.14 0.65 3.57", "O 2.81 0.18 4.38", "C -1.15 1.11 1.36", "O -2.34 1.84 1.42", "C 1.43 -0.72 1.36", "O 2.52 -1.59 1.42", "C -0.10 2.24 3.57", "O -0.76 2.71 4.38"], "nearest_atoms_of_the_slab": ["Ta 0.00 0.00 0.00", "Ta 2.05 2.90 0.00", "Ta 2.92 0.11 -0.04", "Ta -0.86 2.79 -0.04", "Ta 5.78 0.05 0.01", "Ta -3.73 2.85 0.01", "Ta -1.88 5.47 0.01", "Ta 3.93 -2.56 0.01", "Ta 4.84 2.78 0.06", "Ta -2.79 0.12 0.06", "Ta 1.04 -2.59 0.06", "Ta 1.01 5.49 0.06", "Ta 1.95 -1.27 -2.30", "Ta 0.10 4.17 -2.30", "Ta -1.85 1.42 -2.30", "Ta 3.90 1.48 -2.30"]}}, "as_the_other_functionals_relaxed_it": {"rev-vdW-DF2": {"lattice_longer_by_percent": 0.2, "bond_from_its_Mo_to_Ta_ang": 2.77}, "vdW-DF2": {"lattice_longer_by_percent": 2.7, "bond_from_its_Mo_to_Ta_ang": 2.86}}, "orbital_levels_from_the_vacuum_eV": {"about": "An empty level within 1.2 eV of the vacuum is left out.", "r²SCAN+rVV10": {"free_adsorbate": {"highest_filled": -6.56, "lowest_empty": -2.65}}}, "runs_below": "They are those on the slab with its adsorbate, and any that ran out of memory. The references' had like inputs, and are left out with their warnings. The first steps were stopped after six on purpose, which the DFT code can call a failure.", "run_times": ["relaxations with a learned potential, and not DFT (77 atoms): 44 s on one shared H100.", "search for poses with the learned potential PET-MAD-S 1.6.0 and D3 (77 atoms): 528 s on 16 vCPUs (Intel Xeon).", "run in the DFT code that needed more memory, 9 runs: 169 to 841 s each on 8 vCPUs (AMD EPYC, Intel Xeon).", "r²SCAN+rVV10 first steps from several poses in the DFT code, 2 runs (77 atoms): 1,832 to 2,078 s each on 16 vCPUs (Intel Xeon).", "r²SCAN+rVV10 relaxation (77 atoms): 356 s on 16 vCPUs (AMD EPYC).", "run in the DFT code that needed more memory: 789 s on 16 vCPUs (Intel Xeon).", "r²SCAN+rVV10 single point (77 atoms): 3,541 s on 32 vCPUs (Intel Xeon).", "rev-vdW-DF2 relaxation (77 atoms): 350 s on 16 vCPUs (AMD EPYC).", "rev-vdW-DF2 single point (77 atoms): 108 s on 16 vCPUs (AMD EPYC).", "vdW-DF2 relaxation (77 atoms): 604 s on 16 vCPUs (Intel Xeon).", "vdW-DF2 single point (77 atoms): 231 s on 16 vCPUs (Intel Xeon)."]}